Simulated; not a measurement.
{"formula": "SnVCl6", "space_group": "P-31c", "property": "relaxed structure and formation energy", "method": {"name": "r²SCAN+U+rVV10 (U = 1 eV on V)", "program": "dft", "known_error": "On oxides and halides with a U in our tests, it missed measured formation enthalpies by 0.03 eV per atom and volumes by 2% on average. Its competing phases and elements may have used any of our builds. Put on one zero, their energies agreed within 0.13 meV per atom in nine of ten, but about one magnetic run in fifty ended in another state."}, "notes": ["The values with spin–orbit coupling rest on a further run, with no atom moved and the spins started along c. All the others leave it out.", "The hull is built from a list of measured and predicted phases of these elements, in the same method. Most of those were relaxed by a learned potential and then loosely by DFT, which in a few left the potential's cell as it was.", "The energies of the metals with a U, and of O₂, F₂ and Cl₂, each have a shift that is fitted to measured formation enthalpies.", "Through its 6 Cl, Sn shares edges with 3 V. Through its 6 Cl, V shares edges with 3 Sn.", "The formation energy is relative to grey Sn, V's fitted energy and Cl₂'s fitted energy.", "Our list of phases has no other structure of this formula, so none was compared.", "Its gap is called direct or indirect in the zone of the magnetic cell, which is twice as large as the crystal's primitive cell and folds its bands.", "In our tests on five chlorides and bromides, the gap in r²SCAN with a U was up to 1.5 eV too narrow.", "r²SCAN+U+rVV10 can choose the wrong magnetic order, or give one to a crystal that really has none."], "caution": "Some of these results are doubtful; see the notes after them.", "structure": {"cell": {"a": 6.274, "c": 11.708}, "sites": [["Sn", "2a", 0, 0, 0.25], ["V", "2c", "1/3", "2/3", 0.25], ["Cl", "12i", 0.0177, 0.3333, 0.1312]], "relaxed_in": "r²SCAN+U+rVV10 (U = 1 eV on V)", "before_relaxation": {"source": "a guess, made by putting other elements into another crystal's structure, and relaxing or resizing it with learned potentials", "space_group": "P-31c", "cell": {"a": 6.329, "c": 12.087}, "sites": [["Sn", "2a", 0, 0, 0.25], ["V", "2c", "1/3", "2/3", 0.25], ["Cl", "12i", 0.0233, 0.3347, 0.1354]]}}, "values": {"formation_energy_eV_per_atom": -1.34, "energy_above_hull_meV_per_atom": 0, "band_gap_eV": 1.24, "gap_is_direct": false, "least_direct_gap_eV": 1.27, "density_g_per_cm3": 3.18, "volume_Å3_per_atom": 24.95, "magnetic_order": "antiferromagnetic", "kind_of_order_is_decided_in_this_method": true, "net_moment_μB_per_formula_unit": 0.0, "formation_energy_with_spin_orbit_eV_per_atom": -1.338, "band_gap_with_spin_orbit_eV": 1.24, "dimensions_of_bonding": 2, "is_polar": false, "nearest_neighbours_Å": {"Sn–Cl": 2.47, "V–Cl": 2.47}, "neighbours": {"Sn": "6 Cl at 2.47 Å [SnCl₆ octahedron, angles 86 to 92°]", "V": "6 Cl at 2.47 Å [VCl₆ octahedron, angles 86 to 92°]", "Cl": "1 V at 2.47 Å and 1 Sn at 2.47 Å (V–Cl–Sn 94°)"}, "shortest_distances_of_other_pairs_Å": {"Sn–V": 3.62}, "lowest_mixture_of_other_formulas": [{"formula": "VCl3", "space_group": "P-1", "share_of_atoms": 0.5, "formation_energy_eV_per_atom": -1.498, "structure_is_from": "the Materials Project"}, {"formula": "SnCl4", "space_group": "P2_1/c", "share_of_atoms": 0.312, "formation_energy_eV_per_atom": -1.094, "structure_is_from": "the Materials Project"}, {"formula": "SnCl2", "space_group": "Pnma", "share_of_atoms": 0.188, "formation_energy_eV_per_atom": -1.144, "structure_is_from": "the Materials Project"}], "energy_above_that_mixture_meV_per_atom": -35}, "notes_on_the_results": {"notes": ["DFT reaches this structure both by itself and after a learned potential has taken the relaxation's first steps. No distortion of lower symmetry was looked for, except any that an order of spins or orbitals brings, so the crystal may be unstable against one.", "The strongest bonds, judged by their lengths, form layers, and the shortest contact between those is Cl–Cl at 3.69 Å.", "The relaxed crystal is itself among the listed phases, one built by analogy with a form of HfSnCl₆.", "A non-collinear magnetic order, of which none was calculated, is likely to be lower.", "Occupations of the d shells' natural orbitals, out of 1 for each spin, with U = 1 eV on V: V, majority 0.96 × 2, 0.95, 0.18 × 2 and minority 0.14 × 2, 0.04 × 2, 0.03."]}, "run_times": {"relaxation_and_ground_state": ["The learned potential PET-OMat, first guess at the structure, which DFT may not use (16 atoms): 14 s on 4 vCPUs (AMD EPYC).", "r²SCAN+U+rVV10 single point, 6 runs (16 atoms, 32 k-points): from 9 s to 35 s (both of those: spin-polarised) on 4 vCPUs, summing to 2.3 min.", "r²SCAN+U+rVV10 single point, 4 runs (32 atoms, 16 k-points, spin-polarised, light settings): 9 to 40 s each on 16 vCPUs, summing to 1.8 min.", "r²SCAN+U+rVV10 search for the lowest filling of the orbitals (16 atoms, 12 k-points, spin-polarised, light settings): 16 min on 4 vCPUs (Intel Xeon).", "r²SCAN+U+rVV10 relaxation, 5 runs (spin-polarised): from 11 s (16 atoms, 32 k-points, 5 steps) to 74 s (32 atoms, 72 k-points, 2 steps) on 16 vCPUs (Intel Xeon), summing to 3.3 min.", "r²SCAN+U+rVV10 single point with band energies, 3 runs (32 atoms, spin-polarised): from 35 s (8 k-points, bands at 10 k-points) to 94 s (72 k-points, bands at 25 k-points) on 16 vCPUs, summing to 3.0 min.", "r²SCAN+U+rVV10+SOC single point with band energies (32 atoms, 8 k-points, bands at 10 k-points): 1.9 min on 16 vCPUs (Intel Xeon).", "Together these used 3.9 vCPU-hours."]}}